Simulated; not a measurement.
{"formula": "MgSnSb2", "space_group": "I-42d", "property": "surface energy and band edges", "of": {"face": "(1 0 1)", "termination": "half a plane of Sb, with Mg at 0.73 Å, Sb at 1.45 Å and Sn at 2.19 Å beneath it as cut"}, "method": {"name": "r²SCAN+rVV10 on a slab", "program": "dft"}, "notes": ["The cut leaves half of one plane on each side, and a face that ends in a whole plane can have very different values.", "The cut breaks 6.4 Mg–Sb (2.81 Å) and 2.1 Sn–Sb (2.82 Å) bonds per nm², for the two new faces together.", "The slab is bare and stoichiometric. A learned potential (PET-OMat) chose its cut and starting positions, from which r²SCAN+rVV10 relaxed it, with its middle held.", "The values leave out spin–orbit coupling.", "The remaining notes are on the crystal's structure and ground state.", "Without spin–orbit coupling, a narrow gap in r²SCAN+rVV10 of a compound of Sb, Te, Hg or Tl can be too wide as well as too narrow.", "With spin–orbit coupling a gap in r²SCAN+rVV10 is usually too narrow, so it needn't be nearer the real one than the gap without."], "caution": "Some of these results are doubtful; see the notes after them.", "structure": {"cell": {"a": 6.538, "c": 12.842}, "sites": [["Mg", "4a", 0, 0, 0], ["Sn", "4b", 0, 0, 0.5], ["Sb", "8d", 0.249, 0.25, 0.125]], "relaxed_in": "r²SCAN+rVV10", "starting_structure": "a calculated one, made by putting other elements into a structure from the Materials Project or the Crystallography Open Database and relaxing it with the learned potential PET-OMat", "slab": {"atoms": 64, "thickness_A": 23.3, "surface_cell": {"a": 6.54, "b": 14.41, "gamma": 90.0}}}, "values": {"surface_energy_J_per_m2": null, "ionisation_energy_eV": null, "electron_affinity_eV": null}, "ground_state": {"method": "r²SCAN+rVV10", "program": "dft", "energy_above_hull_meV_per_atom": 22, "magnetic_order": "none"}, "notes_on_the_results": {"notes": ["More than 3.5 Å below the face, neighbouring atoms move 0.5 Å against each other as the slab relaxes, so it may no longer be a piece of this crystal. So its figures are unreliable, and none is given as a value."], "on_the_method": {"known_error": "None applies, since it gives no value."}}, "run_times": {"this_property": ["The learned potential PET-OMat, first guess at the structure, which DFT may not use (8 atoms): 11 s on 4 vCPUs (AMD EPYC).", "The learned potential PET-OMat, screening and relaxations of candidate slabs, 4 runs (at most 128 atoms): from 30 s (1 face) to 4.5 min (13 faces) on 16 vCPUs, summing to 6.9 min.", "r²SCAN+rVV10 single point, 28 runs: from 13 s (24 atoms, 9 k-points, cell with vacuum) to 3.5 min (64 atoms, 35 k-points, cell with vacuum) on 16 vCPUs (AMD EPYC), summing to 29 min.", "r²SCAN+rVV10 single point, 2 runs: 19 s (8 atoms, 120 k-points) and 37 s (16 atoms, 60 k-points) on 4 vCPUs (AMD EPYC).", "r²SCAN+rVV10 single point, 2 runs (8 atoms): 19 s (128 k-points) and 39 s (144 k-points) on 4 vCPUs (AMD EPYC).", "r²SCAN+rVV10 single point (24 atoms, 16 k-points, cell with vacuum): 33 s on 16 vCPUs (AMD EPYC).", "r²SCAN+rVV10 relaxation in a fixed cell, 10 runs (cell with vacuum): from 38 s (32 atoms, 8 k-points, 5 steps) to 4.7 min (64 atoms, 8 k-points, 6 steps) on 16 vCPUs (AMD EPYC), summing to 18 min.", "r²SCAN+rVV10 single point with band energies, 4 runs (cell with vacuum): from 84 s (40 atoms, 16 k-points, bands at 20 k-points) to 6.3 min (64 atoms, 12 k-points, bands at 17 k-points) on 16 vCPUs (AMD EPYC), summing to 12 min.", "r²SCAN+rVV10 single point with band energies (8 atoms, 75 k-points, bands at 1 k-point): 13 s on 4 vCPUs (AMD EPYC).", "HSE06 single point with band energies (8 atoms, 75 k-points, bands at 2 k-points): 97 s on 16 vCPUs (Intel Xeon).", "HSE06 single point, 4 runs (cell with vacuum): from 1.7 min (24 atoms, 9 k-points) to 7.8 min (48 atoms, 6 k-points) on 16 vCPUs (AMD EPYC), summing to 14 min.", "r²SCAN+rVV10 relaxation in a fixed cell (24 atoms, 9 k-points, cell with vacuum, 5 steps): 65 s on 4 vCPUs (Intel Xeon 6975P-C).", "Together these used 22 vCPU-hours.", "These runs were for 7 cuts of its faces together."]}}